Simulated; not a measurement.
{"formula": "Cu2MgSnS4", "space_group": "I-42m", "property": "Seebeck coefficient against doping and temperature", "of": {"carriers": "holes"}, "method": {"name": "Boltzmann equation at a constant relaxation time, on HSE06's bands with spin–orbit coupling, as our own script fitted them to its levels and r²SCAN's", "program": "The DFT code and BoltzTraP2 26.3.1", "known_error": "In our tests on 16 doped crystals with gaps under 1 eV in r²SCAN, it missed 66 measured coefficients by 20 μV/K in the median, and nine in ten by under 70."}, "notes": ["BoltzTraP2 interpolated the bands from 224 k-points that symmetry leaves distinct, and misses further points near the edges by about 2 meV.", "Each mass is that of one parabolic band with as many holes and the same conductivity or Seebeck coefficient.", "The values without an axis are for grains of all orientations side by side.", "While one sign of carrier conducts, the coefficient depends on how the relaxation time changes with energy, and not on its length. The second set of values has scattering in proportion to the density of states, which in doped crystals missed measurements by more, nearly always falling short, and sometimes had the wrong sign.", "Doping only moves the Fermi level in the static crystal's bands, which is crude at 10²¹ per cm³. Phonon drag and polarons are left out, and whether the crystal can be so doped or so heated isn't calculated.", "The remaining notes are on the crystal's structure and ground state.", "r²SCAN puts Cu's and Ag's filled d levels too high, so such a compound's gap is typically 0.6 to 1.1 eV too narrow, and can close."], "caution": "Some of these results are doubtful; see the notes after them.", "structure": {"cell": {"a": 5.523, "c": 10.813}, "sites": [["Cu", "4d", 0, 0.5, 0.25], ["Mg", "2a", 0, 0, 0], ["Sn", "2b", 0, 0, 0.5], ["S", "8i", 0.2484, 0.2484, 0.3641]], "relaxed_in": "r²SCAN", "starting_structure": "a calculated one, made by putting other elements into a structure from the Materials Project or the Crystallography Open Database and relaxing it with the learned potential PET-OMat"}, "values": {"net_doping_per_cm3": [1e+18, 1e+19, 1e+20, 1e+21], "seebeck_coefficient_microvolt_per_K": {"300 K": [600, 403, 218, 75], "600 K": [702, 504, 309, 135], "900 K": [759, 561, 364, 180]}, "seebeck_coefficient_with_scattering_by_density_of_states_microvolt_per_K": {"300 K": [492, 301, 146, 45], "600 K": [625, 428, 239, 85], "900 K": [678, 489, 295, 118]}, "seebeck_coefficient_by_axis_microvolt_per_K": {"a": {"300 K": [596, 399, 216, 77], "600 K": [703, 505, 311, 139], "900 K": [764, 566, 369, 186]}, "c": {"300 K": [611, 414, 225, 70], "600 K": [700, 502, 305, 125], "900 K": [748, 550, 352, 164]}}, "conductivity_over_relaxation_time_1e18_per_ohm_m_s": {"300 K": [0.029, 0.29, 2.9, 28], "600 K": [0.028, 0.28, 2.8, 27], "900 K": [0.026, 0.26, 2.6, 25]}, "conductivity_over_relaxation_time_by_axis_1e18_per_ohm_m_s": {"a": {"300 K": [0.031, 0.31, 3.1, 29], "600 K": [0.03, 0.3, 3.0, 28], "900 K": [0.028, 0.28, 2.8, 27]}, "c": {"300 K": [0.025, 0.25, 2.6, 25], "600 K": [0.025, 0.25, 2.5, 24], "900 K": [0.023, 0.23, 2.3, 21]}}, "undoped_seebeck_coefficient_microvolt_per_K": {"900 K": -443}, "undoped_seebeck_coefficient_with_scattering_by_density_of_states_microvolt_per_K": {"900 K": -804}, "undoped_seebeck_coefficient_by_axis_microvolt_per_K": {"a": {"900 K": -419}, "c": {"900 K": -493}}, "undoped_conductivity_over_relaxation_time_1e18_per_ohm_m_s": {"900 K": 0.00078}, "undoped_conductivity_over_relaxation_time_by_axis_1e18_per_ohm_m_s": {"a": {"900 K": 0.00079}, "c": {"900 K": 0.00077}}, "undoped_carriers_of_each_sign_per_cm3": {"900 K": 6400000000000000.0}, "fermi_level_below_the_valence_band_top_eV": {"300 K": [-0.1, -0.04, 0.03, 0.16], "600 K": [-0.27, -0.15, -0.03, 0.14], "900 K": [-0.47, -0.29, -0.11, 0.11]}, "conductivity_mass_in_electron_masses": {"300 K": [0.97, 0.97, 0.97, 1.0], "600 K": [1.0, 1.0, 1.0, 1.1], "900 K": [1.1, 1.1, 1.1, 1.1]}, "seebeck_mass_in_electron_masses": {"300 K": [2.3, 2.3, 2.4, 2.6], "600 K": [2.5, 2.5, 2.5, 2.6], "900 K": [2.6, 2.6, 2.6, 2.7]}, "highest_power_factor_over_relaxation_time_1e10_W_per_m_K2_s": {"300 K": 18, "600 K": 49, "900 K": 80}, "doping_at_that_power_factor_per_cm3": {"300 K": 4e+20, "600 K": 1e+21, "900 K": 1e+21}, "seebeck_coefficient_at_that_power_factor_microvolt_per_K": {"300 K": 121, "600 K": 135, "900 K": 180}, "gap_of_these_bands_eV": 1.47}, "ground_state": {"method": "r²SCAN", "program": "dft", "energy_above_hull_meV_per_atom": 19, "magnetic_order": "none"}, "notes_on_the_results": {"notes": ["The bands are r²SCAN's, corrected by a fit to HSE06's own levels at 47 k-points. Near the edges the fit misses a point that is left out of it by about 5 meV, on average.", "The bands have a gap of 1.47 eV, against a gap of 0.60 eV in r²SCAN with spin–orbit coupling.", "Within 0.3 eV of their top, the valence bands have maxima at Γ (one valley), at Γ (one valley, 0.03 eV lower) and at Γ (one valley, 0.06 eV lower).", "The undoped values hang on the gap, and the coefficient above all on the assumption that electrons and holes have the same relaxation time. At 900 K they hold only for a perfect crystal, since a real one's defects can outnumber so few carriers. At 900 K the coefficient can be tens of μV/K off, since the sums count no state over 18 kT from the Fermi level. At 300 and 600 K the gap is too wide for the sums to give them.", "The highest power factor is sought among the dopings of 10¹⁷ to 10²¹ per cm³ that give the coefficient the carriers' own sign, and leave the Fermi level within 0.5 eV of the gap. At 600 and 900 K it is still rising at one of those limits."]}, "run_times": {"this_property": ["r²SCAN+SOC single point with band energies, 4 runs (8 atoms, 147 k-points): from 16 s (bands at 30 k-points) to 25 s (bands at 91 k-points) on 16 vCPUs (AMD EPYC), summing to 85 s.", "r²SCAN+SOC single point with band energies, 3 runs (8 atoms, 147 k-points): from 27 s (bands at 3 k-points) to 32 s (bands at 6 k-points) on 4 vCPUs (AMD EPYC), summing to 89 s.", "Gaussian-process model of a hybrid's correction to the bands, 3 runs: 1 to 2 s each on 4 vCPUs (Intel Xeon), summing to 4 s.", "HSE06+SOC single point with band energies, 2 runs (8 atoms, 3×3×3 k-mesh, light settings): 2.2 min (bands at 18 k-points) and 4.7 min (bands at 23 k-points) on 16 vCPUs (AMD EPYC).", "BoltzTraP2, band interpolation and Boltzmann transport (8 atoms, 10 bands, 224 irreducible k-points): 10 s on 4 vCPUs (Intel Xeon).", "BoltzTraP2, band interpolation and search for valleys (8 atoms, 10 bands, 224 irreducible k-points): 10 s on 4 vCPUs (Intel Xeon).", "Together these used 2.4 vCPU-hours."]}}